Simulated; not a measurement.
{"formula": "KRaCl3", "space_group": "R-3", "property": "band gap", "method": {"name": "HSE06, without phonons or spin–orbit coupling, but for the values that name the coupling", "program": "dft"}, "notes": ["HSE06's band edges were sought on its k-mesh, at points where the ground state's bands lie at or near their edges, and where its own levels pointed to a narrower gap. So a place that symmetry doesn't fix is usually taken from those bands, and is only rough.", "The change that spin–orbit coupling makes to the gap is from HSE06 made self-consistent with it.", "Coordinates of k are in the reciprocal axes of the conventional cell.", "The remaining notes are on the crystal's structure and ground state.", "Nearly all the compounds of Ra from which the hull is built are copies of like elements' compounds, so a missing competing phase is likelier than usual."], "values": {"band_gap_eV": 6.19, "gap_type": "indirect, but nearly direct", "valence_top_at": "near k = (0.13, 0.4, 0.33)", "conduction_bottom_at": "Γ", "least_direct_gap_eV": 6.21, "least_direct_gap_at": "Γ", "band_gap_with_spin_orbit_eV": 6.13, "gap_type_with_spin_orbit": "indirect", "least_direct_gap_with_spin_orbit_eV": 6.16}, "structure": {"cell": {"a": 8.065, "c": 19.76}, "sites": [["K", "6c", 0, 0, 0.1404], ["Ra", "6c", 0, 0, 0.3593], ["Cl", "18f", 0.0014, 0.2873, 0.7502]], "relaxed_in": "r²SCAN+rVV10", "starting_structure": "a guess, made by putting other elements into another crystal's structure, with its cell estimated from like compounds, by learned potentials and a fit to DFT's volumes"}, "ground_state": {"method": "r²SCAN+rVV10", "program": "dft", "energy_above_hull_meV_per_atom": 111, "band_gap_eV": 5.38, "band_gap_with_spin_orbit_eV": 5.33, "magnetic_order": "none"}, "notes_on_the_results": {"on_the_method": {"known_error": "In our tests on 19 halides to which it gave over 6 eV, HSE06 was 2 eV narrower than the measured gap on average."}}, "run_times": {"this_property": ["HSE06 single point with band energies, 2 runs (10 atoms): 10 s (2×2×2 k-mesh, bands at 1 k-point) and 20 s (16 k-points, bands at 3 k-points) on 16 vCPUs (Intel Xeon).", "HSE06+SOC single point with band energies (10 atoms, 2×2×2 k-mesh, bands at 1 k-point): 2.0 min on 32 vCPUs (Intel Xeon).", "Together these used 74 vCPU-minutes."]}}